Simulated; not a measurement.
{"formula": "LaSc3S6", "space_group": "P2_1/m", "property": "relaxed structure and formation energy", "method": {"name": "r²SCAN", "program": "dft", "known_error": "On compounds other than oxides and halides in our tests, it missed measured formation enthalpies by 0.06 eV per atom and volumes by 1.6% on average. Its competing phases and elements may have used any of our builds. Put on one zero, their energies agreed within 0.13 meV per atom in nine of ten, but about one magnetic run in fifty ended in another state."}, "notes": ["A learned potential took the relaxation's first steps, and DFT finished it. No distortion of lower symmetry was looked for, except any that an order of spins or orbitals brings, so the crystal may be unstable against one.", "The hull is built from a list of measured and predicted phases of these elements, in the same method. Most of those were relaxed by a learned potential and then loosely by DFT, which in a few left the potential's cell as it was.", "In our tests the cohesive energies of 22 transition metals missed by 0.4 eV per atom on average, and a compound carries its elements' errors in proportion.", "A label such as Sc1 counts that element's sites, in the structure's order.", "The formation energy is relative to double hcp La, hcp Sc (ferromagnetic in r²SCAN, unlike the real metal; the moments lower that metal by about 40 meV per Sc atom) and orthorhombic S₈.", "Our list of phases has no other structure of this formula, so none was compared."], "values": {"formation_energy_eV_per_atom": -2.263, "energy_above_hull_meV_per_atom": 32, "cohesive_energy_eV_per_atom": 5.64, "band_gap_eV": 0.97, "gap_is_direct": true, "least_direct_gap_eV": 0.97, "density_g_per_cm3": 3.65, "volume_Å3_per_atom": 21.2, "magnetic_order": "none", "dimensions_of_bonding": 3, "is_polar": false, "nearest_neighbours_Å": {"Sc–S": 2.51, "La–S": 2.91}, "neighbours": {"La": "8 S at 2.91 to 3.02 Å", "Sc1 and Sc2": "6 S at 2.51 to 2.67 Å [ScS₆ octahedron, angles 83 to 100°]", "Sc3": "7 S at 2.55 to 2.81 Å", "S1": "2 Sc at 2.77 Å and 3 La (2 at 2.91 and 1 at 2.93 Å)", "S2 and S3": "4 Sc at 2.55 to 2.81 Å", "S4": "3 Sc (2 at 2.63 and 1 at 2.73 Å) and 2 La at 3.01 Å", "S5": "3 Sc (2 at 2.51 and 1 at 2.63 Å) and 1 La at 3.02 Å", "S6": "3 Sc (1 at 2.57 and 2 at 2.65 Å) and 2 La at 2.97 Å"}, "shortest_distances_of_other_pairs_Å": {"La–La": 3.84, "Sc–Sc": 3.84, "La–Sc": 3.92}, "lowest_mixture_of_other_formulas": [{"formula": "Sc2S3", "space_group": "Fddd", "share_of_atoms": 0.5, "formation_energy_eV_per_atom": -2.197, "structure_is_from": "the Materials Project"}, {"formula": "LaScS3", "space_group": "Pnma", "share_of_atoms": 0.5, "formation_energy_eV_per_atom": -2.393, "structure_is_from": "the Materials Project"}], "energy_above_that_mixture_meV_per_atom": 32}, "structure": {"cell": {"a": 10.72, "b": 3.838, "c": 10.926, "beta": 109.42}, "sites": [["La", "2e", 0.0553, 0.25, 0.2008], ["Sc", "2e", 0.1612, 0.25, 0.5912], ["Sc", "2e", 0.4513, 0.25, 0.3364], ["Sc", "2e", 0.6766, 0.25, 0.9986], ["S", "2e", 0.1286, 0.25, 0.9649], ["S", "2e", 0.3892, 0.25, 0.5536], ["S", "2e", 0.477, 0.25, 0.1117], ["S", "2e", 0.7189, 0.25, 0.7654], ["S", "2e", 0.7952, 0.25, 0.252], ["S", "2e", 0.9189, 0.25, 0.5847]], "relaxed_in": "r²SCAN", "before_relaxation": {"source": "a calculated one from the Alexandria database", "space_group": "P2_1/m", "cell": {"a": 10.718, "b": 3.843, "c": 10.936, "beta": 109.39}, "sites": [["La", "2e", 0.0549, 0.25, 0.2005], ["Sc", "2e", 0.1603, 0.25, 0.591], ["Sc", "2e", 0.4512, 0.25, 0.3366], ["Sc", "2e", 0.6766, 0.25, 0.9985], ["S", "2e", 0.1284, 0.25, 0.9647], ["S", "2e", 0.3892, 0.25, 0.5535], ["S", "2e", 0.4777, 0.25, 0.1118], ["S", "2e", 0.7199, 0.25, 0.7659], ["S", "2e", 0.7954, 0.25, 0.2518], ["S", "2e", 0.9181, 0.25, 0.5854]]}}, "notes_on_the_results": {"notes": ["Through its 8 S, La shares faces with 2 La and 1 Sc, edges with 2 La and 6 Sc, and corners with 6 Sc. Through its 6 S, Sc1 shares edges with 3 La and 4 Sc, and corners with 2 La and 5 Sc (Sc–S–Sc 116 to 132°). Through its 6 S, Sc2 shares edges with 1 La and 6 Sc, and corners with 2 La and 4 Sc (Sc–S–Sc 116 to 140°). Through its 7 S, Sc3 shares a face with 1 La, edges with 2 La and 6 Sc, and corners with 2 La and 3 Sc.", "The relaxed crystal is itself among the listed phases, one built by analogy with a form of LaLu₃S₆.", "No moments survive from a start with parallel spins.", "The band gap is direct, at Γ.", "At its size, the gap in r²SCAN is typically 20 to 40% too narrow, by our tests, and can be under half the real one."]}, "run_times": {"relaxation_and_ground_state": ["The learned potential PET-MAD, first guess at the structure, which DFT may not use (20 atoms): 17 s on 4 vCPUs (AMD EPYC).", "r²SCAN single point (20 atoms, 24 k-points, spin-polarised): 35 s on 4 vCPUs (AMD EPYC).", "r²SCAN single point, 2 runs (20 atoms): 12 s (128 k-points) and 12 s (90 k-points) on 16 vCPUs (AMD EPYC).", "r²SCAN relaxation (20 atoms, 48 k-points, 5 steps): 12 s on 16 vCPUs (AMD EPYC).", "r²SCAN single point with band energies, 2 runs (20 atoms, 56 k-points): 8 s (bands at 5 k-points) and 21 s (bands at 114 k-points) on 16 vCPUs (AMD EPYC).", "Together these used 21 vCPU-minutes."]}}